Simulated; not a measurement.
{"formula": "MgV4O4(PO4)4", "space_group": "P-1", "property": "magnetic ordering temperature, exchange couplings and magnons", "method": {"name": "r²SCAN+U (U = 1 eV on V) fit to collinear orders' energies, with a classical Monte Carlo", "program": "The DFT code and UppASD 6.0.2", "known_error": "On oxides and fluorides with a U it was mostly too low, and came within a quarter of the measured ordering temperature for 7 of 9 in our first test but only 1 of 11 in a second, where it gave 0.1 to 2 times the measured one, and it was far too high for a ferromagnetic iodide."}, "notes": ["These values belong to the calculated collinear order, which may well not be the real one, and another order would have others.", "The couplings are from the energies of collinear orders, with the relaxed crystal held. 18 runs were made, in cells of up to 58 atoms. The k-meshes have 16 to 30 points.", "The Curie–Weiss temperature is much rougher than an ordering temperature, and can have the wrong sign where couplings compete.", "A coupling's neighbours are the number of such pairs that an atom of its first site has, on average.", "With the same couplings, quantum spins S would have mean-field and Curie–Weiss temperatures (S + 1)/S times as large as these classical ones.", "With a U the couplings and magnons may still be too strong. Classical spins order too low, which can hide that in the temperature.", "An element's sites are numbered as they come in the structure.", "The remaining notes are on the crystal's structure and ground state.", "r²SCAN+U can choose the wrong magnetic order, or give one to a crystal that really has none.", "A U can give moments to a compound with one d electron that really has none, as it does the metal SrVO₃, and VO₂, whose ions really pair."], "caution": "The crystal's structure or ground state is in some doubt; see the notes after the results.", "values": {"curie_temperature_K": 5.3, "mean_field_temperature_K": 7.5, "curie_weiss_temperature_K": 7.5, "model_keeps_the_order": true, "magnon_bandwidth_meV": 6.8, "spin_wave_stiffness_meV_Å2": 18, "exchange_stiffness_pJ_per_m": 0.04, "mean_spins_with_what_they_induce_μB": {"V1": 1.0, "V2": 1.0}, "chief_couplings": [{"pair": "V1–V1", "distance_Å": 5.18, "neighbours": 2, "J_meV": 0.16}, {"pair": "V1–V1", "distance_Å": 7.19, "neighbours": 2, "J_meV": 0.0}, {"pair": "V1–V1", "distance_Å": 7.22, "neighbours": 2, "J_meV": 0.0}, {"pair": "V2–V2", "distance_Å": 5.18, "neighbours": 2, "J_meV": 0.08}, {"pair": "V2–V2", "distance_Å": 7.19, "neighbours": 2, "J_meV": 0.01}, {"pair": "V2–V2", "distance_Å": 7.22, "neighbours": 2, "J_meV": 0.04}, {"pair": "V1–V2", "distance_Å": 5.65, "neighbours": 2, "J_meV": 0.15}, {"pair": "V1–V2", "distance_Å": 5.74, "neighbours": 2, "J_meV": 0.51}, {"pair": "V1–V2", "distance_Å": 6.65, "neighbours": 2, "J_meV": 0.19}, {"pair": "V1–V2", "distance_Å": 8.35, "neighbours": 2, "J_meV": -0.03}]}, "structure": {"cell": {"a": 5.182, "b": 7.191, "c": 10.008, "alpha": 70.08, "beta": 76.36, "gamma": 69.27}, "sites": [["Mg", "1a", 0, 0, 0], ["V", "1d", 0.5, 0, 0], ["V", "1g", 0, 0.5, 0.5], ["V", "2i", 0.4805, 0.2537, 0.2596], ["P", "2i", 0.1206, 0.9409, 0.3169], ["P", "2i", 0.1317, 0.4493, 0.8142], ["O", "2i", 0.1281, 0.7291, 0.4265], ["O", "2i", 0.1636, 0.2414, 0.9316], ["O", "2i", 0.1674, 0.4102, 0.1601], ["O", "2i", 0.1934, 0.416, 0.6657], ["O", "2i", 0.1826, 0.9214, 0.6719], ["O", "2i", 0.2144, 0.9133, 0.1648], ["O", "2i", 0.3148, 0.0282, 0.3516], ["O", "2i", 0.3377, 0.5449, 0.8351], ["O", "2i", 0.33, 0.348, 0.3982], ["O", "2i", 0.3999, 0.8692, 0.9076]], "relaxed_in": "r²SCAN+U (U = 1 eV on V)", "starting_structure": "a calculated one from the Alexandria database"}, "ground_state": {"method": "r²SCAN+U", "program": "dft", "energy_above_hull_meV_per_atom": 64, "magnetic_order": "ferromagnetic", "kind_of_order_is_decided_in_this_method": false}, "notes_on_the_results": {"notes": ["They are fitted to E = −Σ J e·e over pairs of unit vectors, so a positive J favours parallel spins. There are 10 couplings, out to 8.3 Å, which take in those of longer bonds. The fit misses the energies by 0.00 meV per spin, where those energies span 1.7 meV per spin.", "All of one atom's couplings add up to: V1 +2.00, V2 +1.90 meV.", "In the model this order is stable against every small turn, so no spiral, canting or other order lies lower.", "The magnons are from linear spin-wave theory without anisotropy. Their stiffness is the geometric mean of three principal values that run from 10 to 42 meV Å².", "The remaining notes are on the crystal's structure and ground state.", "The magnetic order is undecided, since the lowest states are too close to rank with confidence.", "The gap depends on the order: in r²SCAN+U and on the same k-points, another state, with opposed spins and no net moment, has a gap that is 0.09 eV wider."]}, "run_times": {"this_property": ["r²SCAN+U single point, 18 runs (spin-polarised): from 11 s (29 atoms, 30 k-points) to 42 s (58 atoms, 18 k-points) on 16 vCPUs, summing to 8.1 min.", "UppASD, classical Heisenberg Monte Carlo temperature scan with the model's ground state and spin waves (2 spins and 14 couplings per cell, supercells of some thousands of spins): 14 s on 16 vCPUs (Intel Xeon).", "Together these used 2.2 vCPU-hours."]}}